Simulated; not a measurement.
{"formula": "BaMgMoF7", "space_group": "P2_1/c", "property": "effective masses", "method": {"name": "r²SCAN+U without spin–orbit coupling or phonons, as the bare bands' conductivity masses, averaged over each edge's carriers at 300 K", "program": "The DFT code and BoltzTraP2 26.3.1"}, "notes": ["A carrier's mass is the harmonic mean over directions.", "The distance to the next band is the least at one k-point, among the states within 0.1 eV of the edge.", "The moments are held in their order, which a real crystal may have lost at 300 K. Another order, even of nearly the same energy, can halve or double a heavy mass.", "Values are capped at 50 mₑ. A heavier mass is only rough, and the interpolation's noise can make it far too light.", "These masses can depend strongly on the U, and with the same U two codes differed by a quarter in one of our tests. Real carriers in such a crystal may hop as small polarons, which are left out.", "Coordinates of k are in the reciprocal axes of the conventional cell.", "The remaining notes are on the crystal's structure and ground state.", "The gap in r²SCAN+U may be too narrow, but a U on Mo or W can also open a gap in a crystal that is really a metal.", "r²SCAN+U can choose the wrong magnetic order, or give one to a crystal that really has none."], "caution": "Some of these results are doubtful; see the notes after them.", "values": {"electron_mass_mₑ": "over 50", "electron_masses_by_direction_mₑ": {"along a": 49, "along b": "over 50", "normal to the ab plane": "over 50"}, "electron_density_of_states_mass_mₑ": 27, "effective_density_of_conduction_states_at_300_K_per_cm3": 3.6e+21, "conduction_bottom_at": "zone-boundary point k = (0.5, 0, 0)", "distance_to_the_next_conduction_band_of_its_spin_eV": 0.0, "hole_mass_mₑ": "over 50", "hole_masses_by_direction_mₑ": {"along b": "over 50", "at 3° from a": "over 50", "at 3° from the normal to the ab plane": "over 50"}, "hole_density_of_states_mass_mₑ": 35, "effective_density_of_valence_states_at_300_K_per_cm3": 5.2e+21, "valence_top_at": "zone-boundary point k = (0.5, 0, −0.5)", "distance_to_the_next_valence_band_of_its_spin_eV": 0.0}, "structure": {"cell": {"a": 5.609, "b": 10.058, "c": 9.766, "beta": 92.7}, "sites": [["Ba", "4e", 0.2355, 0.174, 0.004], ["Mg", "4e", 0.1866, 0.6095, 0.8089], ["Mo", "4e", 0.3065, 0.6103, 0.1829], ["F", "4e", 0.0128, 0.7172, 0.2473], ["F", "4e", 0.1014, 0.5394, 0.6318], ["F", "4e", 0.1277, 0.061, 0.6232], ["F", "4e", 0.2432, 0.698, 0.9908], ["F", "4e", 0.3684, 0.0437, 0.3764], ["F", "4e", 0.394, 0.5408, 0.3738], ["F", "4e", 0.4732, 0.7142, 0.7461]], "relaxed_in": "r²SCAN+U (U = 2.7 eV on Mo)", "starting_structure": "a calculated one from the Materials Project"}, "ground_state": {"method": "r²SCAN+U", "program": "dft", "energy_above_hull_meV_per_atom": 0, "magnetic_order": "antiferromagnetic", "kind_of_order_is_decided_in_this_method": false}, "notes_on_the_results": {"notes": ["Electrons, whose edge lies at the zone-boundary point k = (0.5, 0, 0): 49.1 mₑ along a, 120 along b and 750 normal to the ab plane, with a harmonic mean of 100. Their density-of-states mass, with all bands and valleys, is 27.2 mₑ. At the edge's own wavevector, the next band of its spin lies 0.01 eV higher. Among the states within 0.1 eV of the edge, that vertical distance falls to zero.", "The valence band comes within 0.02 eV of its top at the zone-boundary point k = (0.5, 0, 0) too.", "Holes, whose edge lies at the zone-boundary point k = (0.5, 0, −0.5): 160 mₑ along b, 990 at 3° from a and 5400 at 3° from the normal to the ab plane, with a harmonic mean of 400. Their band comes within 0.02 eV of that edge at the zone-boundary point k = (0.5, 0, 0), where the gap counts as direct. Their density-of-states mass, with all bands and valleys, is 35.1 mₑ. At the edge's own wavevector, the next band of its spin lies 0.03 eV lower. Among the states within 0.1 eV of the edge, that vertical distance falls to zero.", "HSE06 puts the conduction bottom at zone-boundary point k = (0.5, 0, −0.5), so the electrons' masses may differ from these.", "The remaining notes are on the crystal's structure and ground state.", "The magnetic order is undecided, since the lowest states are too close to rank with confidence.", "The gap depends on the order: in r²SCAN+U and on the same k-points, another state, with a net moment of 1.5 μB per formula unit, has a gap that is 0.06 eV narrower."], "on_the_method": {"known_error": "We have no test on magnets or on bands as narrow as its electrons' and holes', whose masses depend strongly on the functional and the U, and whose real carriers often hop as small polarons."}}, "run_times": {"this_property": ["r²SCAN+U single point with band energies, 5 runs (40 atoms, 72 k-points, spin-polarised): from 75 s (bands at 2 k-points) to 8.0 min (bands at 320 k-points) on 16 vCPUs (AMD EPYC), summing to 21 min.", "BoltzTraP2, band interpolation and Boltzmann transport (40 atoms, 34 bands, 66 irreducible k-points): 7 s on 4 vCPUs (AMD EPYC).", "Together these used 5.7 vCPU-hours."]}}